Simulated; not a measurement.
{"material": "amorphous SiO₂/largely crystalline HfO₂ with an oxide layer of 50% Mg and 50% W", "family": "dipole layers between amorphous silica and largely crystalline hafnia", "design": {"dopant": "Mg", "codopant": "W", "share": 50}, "added_cations_1e14_per_cm2": {"Mg": 3.63, "W": 3.63}, "method": "Learned potentials made this structure. NEP89 quenched the two films, and PET-MAD relaxed them, and then, with every mass set to 25 u, melted the middle of the stack at 5000 K, held it at 3200 K for 4.5 ps, cooled it to 1400 K in 9 ps and then to 100 K, and relaxed it. r²SCAN at 500 eV (PAW, Γ point, dipole correction) then relaxed it for up to 12 steps, towards 0.12 eV/Å. Atoms tagged 0 stayed where the potentials put them, and those tagged 2 moved as one body. The undoped stacks' and crystalline oxides' values were calculated beforehand in the DFT code, with the same PAW files. A threshold shift is the vacuum step of a blank, which is the same stack with a layer of HfO₂, less this stack's.", "check_against_measurements": "This method missed its check: for six elements, differences between mean shifts were 0.32 V off, where 0.25 was allowed and predicting no change gives 0.44. That supports a large change's direction, and not its size. The other quantities are unchecked. No measured shift was compared for W.", "limits": "There is no silicon channel, gate metal or fixed charge, and the layer was put at the interface by hand. The potentials have no explicit long-range electrostatics. PET-MAD's energies favour large dipoles more than r²SCAN's do, so it probably exaggerates differences between layers. The slab's free faces can set its gap. The melt's height is fixed by an assumed volume for each oxide, which the added thickness mostly repeats.", "note": "This is one small glass. Its step scatters from glass to glass by 0.6 to 1.2 V, depending on the layer, so only the mean of many is a prediction. A state's shares are as the DFT code divides it among the atoms, and another division would give other shares.", "zero_of_the_shifts": "The blank only adds HfO₂ to HfO₂, which should shift nothing, yet its vacuum step lies 0.26 ± 0.05 V from that of the stack with no layer, for an unknown cause. So the zero of these shifts is unsure by about that much, and those from the blank were mostly more negative than the measured ones. This layer's mean shift is negative from the blank and positive from the stack with no layer, so the calculation doesn't show which way it moves a threshold.", "threshold_shift_of_all_cells_V": {"mean": -0.218, "standard_error": 0.084, "cells": 128, "mean_from_the_stack_with_no_layer": 0.047}, "r2SCAN": {"vacuum_step_hafnia_less_silica_eV": 0.042, "slab_gap_eV": 2.678, "highest_filled_state_shares": {"O": 0.95, "Si": 0.0, "Hf": 0.05, "Mg": 0.0, "W": 0.0}, "lowest_empty_state_shares": {"O": 0.42, "Si": 0.02, "Hf": 0.01, "Mg": 0.01, "W": 0.54}, "threshold_shift_V": -1.682, "largest_force_left_eV_per_angstrom": 0.096, "dopants": {"Mg": {"effective_coordination_number": 4.08, "oxygen_bond_angstrom": 1.988, "share_of_its_oxygens_on_Si": 0.21, "share_of_its_oxygens_on_Hf": 0.64}, "W": {"effective_coordination_number": 4.06, "oxygen_bond_angstrom": 1.807, "share_of_its_oxygens_on_Si": 0.35, "share_of_its_oxygens_on_Hf": 0.29}}, "Si_O_Si_bridges": 41, "oxygens_on_one_Si": 14, "O_O_bonds": 0}, "HSE06_on_that_structure": {"vacuum_step_hafnia_less_silica_eV": -0.003, "slab_gap_eV": 3.77}, "structure_from_the_learned_potentials": {"cell_angstrom": [10.5, 10.5, 29.0], "elements": "O O Si O Si O Si O O O O Si O Si O O Si O O O O O O Si O O O O Si O O O Si Si Si O O Si O O Si O Si O O Si Si O O Si O Si Si O Si Si O O O O O O O O O O O Si O O Si Si O O Hf Hf O O O Hf Hf O O O O Hf Hf O Hf O Hf Hf O O O O O O O Hf Hf O O O O O O O O O Hf Hf O O O Hf Hf O O Hf O Hf O O O O Hf O Hf Hf O Hf Hf O O O O O Hf O Hf O O O Mg Mg O O O O O Mg O W O O O O O W O O O W Mg W O O", "tags": "000011001110110101010000001100001000010110110011101011110100011001001010111221221112122122212111212211112111122112121222212221112221122212121221111111111111111111111111", "positions_angstrom": [[2.664, 7.051, 7.26], [5.564, 3.476, 7.731], [6.219, 0.589, 6.761], [2.446, 10.055, 8.671], [2.512, 2.868, 10.831], [8.074, 9.302, 10.798], [6.163, 3.412, 6.23], [1.375, 8.033, 5.227], [2.424, 6.463, 12.967], [6.847, 6.609, 9.808], [10.172, 7.896, 11.954], [8.824, 4.387, 7.048], [3.426, 8.301, 14.845], [6.911, 0.253, 14.22], [7.292, 1.156, 7.873], [0.798, 5.75, 10.963], [5.41, 6.345, 5.737], [4.162, 7.058, 9.621], [6.736, 7.254, 5.428], [9.773, 10.461, 12.342], [0.376, 8.959, 7.478], [8.032, 5.595, 7.728], [9.531, 3.603, 8.289], [0.558, 3.048, 8.311], [3.46, 4.846, 8.309], [6.916, 9.828, 6.026], [2.69, 1.585, 11.748], [8.59, 1.277, 10.231], [0.179, 8.973, 5.88], [4.008, 6.889, 5.043], [3.392, 2.081, 8.331], [5.607, 4.732, 5.413], [1.385, 5.326, 12.403], [7.649, 8.38, 6.218], [3.836, 6.4, 8.187], [9.908, 4.815, 5.908], [5.872, 1.86, 5.764], [6.216, 9.929, 19.095], [5.21, 6.528, 7.336], [1.292, 7.972, 9.778], [9.303, 10.425, 10.804], [7.77, 8.082, 7.829], [5.477, 6.946, 10.562], [9.43, 6.9, 9.558], [9.162, 8.438, 5.581], [3.307, 0.58, 7.709], [8.05, 6.819, 8.767], [6.935, 1.799, 14.743], [9.933, 2.007, 18.085], [0.934, 4.253, 5.802], [2.256, 3.982, 12.021], [4.21, 3.451, 8.595], [7.149, 1.402, 9.516], [6.1, 0.284, 10.104], [1.041, 9.302, 8.901], [6.552, 9.7, 11.248], [0.987, 2.714, 5.181], [4.041, 3.375, 10.242], [1.383, 4.032, 7.332], [1.86, 5.415, 5.169], [4.829, 0.07, 7.457], [1.288, 2.966, 9.76], [10.488, 10.159, 9.769], [2.594, 0.757, 6.254], [7.766, 3.491, 6.249], [6.613, 2.853, 10.19], [0.278, 0.039, 5.373], [2.464, 6.873, 5.64], [5.631, 8.361, 11.332], [0.528, 1.597, 7.562], [0.14, 7.17, 10.594], [1.073, 1.298, 6.032], [1.582, 3.622, 16.856], [10.215, 3.174, 20.39], [6.179, 3.644, 18.558], [2.464, 8.65, 23.536], [0.994, 8.653, 22.143], [6.874, 5.561, 18.296], [8.964, 8.661, 21.936], [2.466, 1.648, 23.536], [5.302, 6.928, 18.302], [7.801, 10.393, 19.233], [5.622, 3.711, 16.162], [1.318, 10.402, 23.957], [9.318, 4.754, 18.344], [2.465, 5.146, 23.534], [10.382, 3.4, 22.421], [0.526, 7.993, 19.757], [7.718, 5.152, 23.52], [3.763, 6.899, 23.906], [5.128, 6.901, 22.43], [0.607, 3.722, 18.701], [3.762, 10.4, 23.911], [2.594, 10.375, 19.721], [6.391, 8.329, 19.305], [8.86, 7.676, 17.971], [8.965, 1.651, 21.938], [1.562, 5.437, 19.22], [0.997, 5.149, 22.138], [5.126, 10.4, 22.433], [3.271, 4.899, 19.945], [1.039, 2.327, 14.289], [10.074, 10.466, 20.305], [7.141, 2.107, 17.48], [3.71, 8.654, 21.95], [8.399, 10.188, 14.578], [4.113, 6.836, 20.178], [4.837, 3.396, 20.294], [3.546, 8.248, 18.082], [6.24, 8.652, 22.137], [5.129, 3.4, 22.43], [3.668, 1.541, 19.781], [5.495, 10.337, 17.687], [6.242, 1.649, 22.144], [5.142, 6.264, 14.06], [10.383, 6.901, 22.419], [2.586, 8.427, 19.787], [9.015, 6.904, 23.888], [6.572, 10.399, 23.955], [7.717, 8.652, 23.522], [8.968, 5.153, 21.935], [2.837, 2.442, 13.671], [1.318, 3.401, 23.957], [9.013, 10.404, 23.899], [3.714, 1.648, 21.95], [5.284, 0.136, 20.248], [8.866, 1.742, 19.775], [7.977, 7.811, 13.623], [7.72, 1.65, 23.526], [10.38, 10.404, 22.423], [3.762, 3.396, 23.906], [0.395, 3.998, 15.171], [5.551, 1.483, 16.364], [6.242, 5.152, 22.136], [6.573, 3.404, 23.951], [1.32, 6.898, 23.952], [4.342, 4.959, 18.229], [9.013, 3.402, 23.892], [9.222, 8.799, 19.759], [3.714, 5.147, 21.95], [3.61, 3.908, 16.466], [0.996, 1.652, 22.141], [6.574, 6.903, 23.95], [5.724, 7.589, 16.526], [8.813, 1.795, 16.508], [6.685, 7.144, 14.934], [0.271, 5.051, 13.486], [5.276, 5.551, 11.428], [4.876, 2.926, 12.725], [7.412, 3.023, 19.919], [3.216, 5.996, 16.204], [4.49, 9.063, 16.406], [2.946, 4.303, 14.514], [5.915, 3.814, 11.665], [0.071, 8.54, 14.633], [9.113, 3.363, 15.484], [10.327, 5.896, 16.254], [4.399, 2.297, 17.968], [2.313, 3.003, 19.658], [9.408, 8.877, 13.45], [6.564, 10.496, 12.649], [7.73, 5.723, 15.759], [5.689, 10.204, 15.14], [3.476, 6.58, 14.526], [7.275, 3.843, 14.946], [8.828, 6.03, 17.205], [3.762, 1.938, 15.39], [7.213, 4.093, 12.783]]}, "structure_after_r2SCAN": {"cell_angstrom": [10.5, 10.5, 29.0], "elements": "O O Si O Si O Si O O O O Si O Si O O Si O O O O O O Si O O O O Si O O O Si Si Si O O Si O O Si O Si O O Si Si O O Si O Si Si O Si Si O O O O O O O O O O O Si O O Si Si O O Hf Hf O O O Hf Hf O O O O Hf Hf O Hf O Hf Hf O O O O O O O Hf Hf O O O O O O O O O Hf Hf O O O Hf Hf O O Hf O Hf O O O O Hf O Hf Hf O Hf Hf O O O O O Hf O Hf O O O Mg Mg O O O O O Mg O W O O O O O W O O O W Mg W O O", "tags": "000011001110110101010000001100001000010110110011101011110100011001001010111221221112122122212111212211112111122112121222212221112221122212121221111111111111111111111111", "positions_angstrom": [[2.664, 7.051, 7.26], [5.564, 3.476, 7.731], [6.219, 0.589, 6.761], [2.446, 10.055, 8.671], [2.531, 2.807, 10.812], [8.106, 9.238, 10.704], [6.163, 3.412, 6.23], [1.375, 8.033, 5.227], [2.481, 6.278, 13.028], [6.84, 6.582, 9.772], [10.208, 7.876, 11.958], [8.824, 4.387, 7.048], [3.508, 7.985, 14.91], [6.955, 0.103, 14.176], [7.292, 1.156, 7.873], [0.826, 5.717, 10.999], [5.41, 6.345, 5.737], [4.158, 7.054, 9.616], [6.736, 7.254, 5.428], [9.756, 10.419, 12.325], [0.376, 8.959, 7.478], [8.032, 5.595, 7.728], [9.531, 3.603, 8.289], [0.558, 3.048, 8.311], [3.46, 4.846, 8.309], [6.916, 9.828, 6.026], [2.743, 1.487, 11.662], [8.596, 1.24, 10.226], [0.179, 8.973, 5.88], [4.008, 6.889, 5.043], [3.392, 2.081, 8.331], [5.607, 4.732, 5.413], [1.397, 5.216, 12.428], [7.649, 8.38, 6.218], [3.836, 6.4, 8.187], [9.908, 4.815, 5.908], [5.872, 1.86, 5.764], [6.328, 9.538, 19.064], [5.21, 6.528, 7.336], [1.288, 7.937, 9.76], [9.309, 10.385, 10.788], [7.77, 8.082, 7.829], [5.478, 6.904, 10.545], [9.438, 6.862, 9.577], [9.162, 8.438, 5.581], [3.307, 0.58, 7.709], [8.064, 6.817, 8.772], [6.808, 1.648, 14.595], [10.048, 1.594, 18.086], [0.934, 4.253, 5.802], [2.256, 3.875, 12.016], [4.21, 3.451, 8.595], [7.155, 1.374, 9.519], [6.115, 0.24, 10.084], [1.05, 9.283, 8.907], [6.591, 9.626, 11.185], [0.987, 2.714, 5.181], [4.046, 3.369, 10.232], [1.383, 4.032, 7.332], [1.86, 5.415, 5.169], [4.829, 0.07, 7.457], [1.296, 2.944, 9.746], [10.515, 10.153, 9.768], [2.594, 0.757, 6.254], [7.766, 3.491, 6.249], [6.619, 2.821, 10.164], [0.278, 0.039, 5.373], [2.464, 6.873, 5.64], [5.654, 8.312, 11.308], [0.528, 1.597, 7.562], [0.162, 7.126, 10.611], [1.073, 1.298, 6.032], [1.617, 3.319, 16.813], [10.332, 2.76, 20.391], [6.286, 3.251, 18.547], [2.587, 8.202, 23.544], [1.116, 8.205, 22.151], [6.977, 5.171, 18.265], [9.087, 8.213, 21.944], [2.588, 1.2, 23.544], [5.37, 6.537, 18.264], [7.914, 9.983, 19.201], [5.656, 3.421, 16.18], [1.441, 9.953, 23.965], [9.431, 4.348, 18.3], [2.588, 4.698, 23.542], [10.504, 2.951, 22.428], [0.646, 7.588, 19.739], [7.841, 4.703, 23.528], [3.886, 6.451, 23.914], [5.25, 6.452, 22.438], [0.715, 3.32, 18.706], [3.884, 9.951, 23.919], [2.722, 9.95, 19.776], [6.445, 7.934, 19.269], [8.932, 7.286, 17.982], [9.087, 1.202, 21.946], [1.672, 5.02, 19.253], [1.119, 4.701, 22.145], [5.248, 9.952, 22.441], [3.379, 4.461, 19.969], [1.095, 2.128, 14.2], [10.198, 10.036, 20.312], [7.216, 1.786, 17.34], [3.833, 8.206, 21.958], [8.486, 10.17, 14.586], [4.212, 6.406, 20.17], [4.957, 2.958, 20.297], [3.672, 7.887, 18.098], [6.363, 8.203, 22.145], [5.252, 2.951, 22.438], [3.794, 1.116, 19.787], [5.604, 10.003, 17.672], [6.365, 1.2, 22.152], [5.258, 5.998, 14.033], [10.506, 6.452, 22.427], [2.712, 8.002, 19.805], [9.138, 6.455, 23.896], [6.695, 9.95, 23.963], [7.84, 8.204, 23.53], [9.091, 4.704, 21.943], [2.892, 2.274, 13.629], [1.44, 2.952, 23.965], [9.136, 9.955, 23.907], [3.837, 1.199, 21.958], [5.414, -0.274, 20.241], [9.019, 1.303, 19.8], [8.1, 7.728, 13.716], [7.842, 1.201, 23.534], [10.502, 9.955, 22.431], [3.885, 2.948, 23.914], [0.426, 3.754, 15.15], [5.582, 1.178, 16.327], [6.365, 4.703, 22.144], [6.696, 2.956, 23.959], [1.443, 6.45, 23.96], [4.443, 4.553, 18.268], [9.136, 2.954, 23.899], [9.352, 8.381, 19.772], [3.837, 4.698, 21.958], [3.666, 3.607, 16.494], [1.119, 1.203, 22.149], [6.697, 6.454, 23.958], [5.856, 7.27, 16.528], [8.946, 1.445, 16.507], [6.815, 6.862, 14.933], [0.276, 4.868, 13.485], [5.306, 5.514, 11.4], [4.901, 2.889, 12.698], [7.529, 2.55, 19.847], [3.467, 5.692, 16.272], [4.613, 8.73, 16.434], [2.972, 4.117, 14.531], [5.947, 3.78, 11.655], [0.193, 8.557, 14.626], [9.177, 3.03, 15.463], [10.391, 5.607, 16.24], [4.479, 1.92, 17.944], [2.428, 2.566, 19.611], [9.481, 8.841, 13.478], [6.662, 10.356, 12.604], [7.81, 5.397, 15.728], [5.811, 9.919, 15.102], [3.593, 6.27, 14.562], [7.311, 3.554, 14.987], [8.888, 5.652, 17.211], [3.801, 1.698, 15.323], [7.284, 4.0, 12.725]]}, "run_times": ["melt and quench of 2 cells with the learned potential PET-MAD, 64 runs (168 atoms): 2,163 to 6,279 s each on 4 vCPUs (AMD EPYC, Intel Xeon).", "r²SCAN relaxation, 128 runs (168 atoms): 108 to 1,215 s each on 16 vCPUs (AMD EPYC, Intel Xeon).", "HSE06 single point, 4 runs (168 atoms): 489 to 774 s each on 16 vCPUs (AMD EPYC)."]}